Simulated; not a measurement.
{"step": "CH3CH(CH3)NH* → CH3CH(CH3)N* + H*", "face": "CoSi₂(110)", "about": "Part of a network of reactions for the thermal atomic layer deposition of CoSi2 on itself. The slab was cut from the crystal at rev-vdW-DF2's lattice (a = 5.349 Å), and is 7.6 Å thick, with its lowest 60% of atoms held and Co and Si outermost. In rev-vdW-DF2 its surface energy is 16% above that of the lowest face that was tried, (111), at chemical potentials midway between those of the film's equilibria with its two neighbouring solids. In rev-vdW-DF2's tests of this slab with Cl, CO and an adatom, a finer k-mesh than the energies' moved an energy of adsorption by up to 0.03 eV (1.8%), a wider cell (where the site was the same) by 0.02 eV (1.3%), and more held layers by 0.03 eV (1.8%), where the percentages are of those energies' mean size.", "method": "Plane-wave PAW DFT in our DFT code. rev-vdW-DF2 made the structures and vibrations, from starts that learned potentials proposed, and r²SCAN+rVV10, optB88-vdW and RPBE are single points on those structures. optB88-vdW is close kin to rev-vdW-DF2, so their agreement shows little, and RPBE has no dispersion, so it binds large fragments too weakly. A star marks what is adsorbed. Each fragment is alone in its cell on a clean face, where a film that grows is crowded and rough. Energies are electronic, with no zero-point energy unless they say so. The slab is Co30Si60, with its lowest 54 atoms held, in a cell of 1.21 nm² by 25 Å, with a dipole correction. Its k-mesh is 2×2 shifted for structures and 3×3 shifted for energies, which are extrapolated from a Gaussian smearing of 0.2 eV. Each energy had a search for lower electronic states. rev-vdW-DF2's also tested for a magnet, and the other methods have spin only where it found one. Wavenumbers are with the slab held still, so by the reduced mass the stretch of a bond to one of its atoms is too low, by up to about half where that atom is much the lighter. Reactants and products are each at their lowest found, and apart, from runs that aren't among those timed here. Atoms count as bonded within 1.22 times the sum of their covalent radii plus 0.1 Å, and hollows of different stacking aren't told apart.", "search": "The learned potential PET-MAD began 18 scans and 40 guesses with the bonds half made, and refined the lowest, which it also tried at 24 other places. Another learned potential climbed from 32 copies of the lowest tops. DFT tried 2 of the lowest paths, and a lower one may exist. Moves between sites and conformers are taken to be faster than the step. One calculator jumped between all these structures, which is the likely cause of any warning on its trajectory's energy.", "known_errors": ["Against 15 barriers of small molecules on Ru, Rh, Ir and NiAl, derived from measurements (three are those of functionals that match molecular beams, one of them RPBE), the mean absolute error was 0.41 eV (46% of the mean size) in rev-vdW-DF2, 0.50 (55%) in r²SCAN+rVV10, 0.35 (39%) in optB88-vdW and 0.16 (18%) in RPBE. On average rev-vdW-DF2 put the 7 from the gas 0.56 eV (77%) too low, the 5 splittings on the surface 0.29 eV (31%) too low and the 3 recombinations 0.28 eV (22%) too high. In rev-vdW-DF2, 29 differences between them of over 0.2 eV (0.87 on average) were 58% off, and 86% had the right sign. So rev-vdW-DF2 missed our pass mark (0.2 eV and 25%, with differences under 50% off and 85% right in sign). RPBE met it. Trends between faces are barely tested. No measured case had a halogen, a precursor or a large ligand, or was on Mo or a silicide.", "A random 162 steps were searched again on PET-MAD alone, about three times as hard and from another seed. In rev-vdW-DF2 its top was over 0.1 eV lower (about 14% of a typical barrier) in 24, and that much higher in 11. Only 10 of the lower ones were converged saddles that lead to the products, and those were at most 0.5 eV lower.", "As a test of the program alone, VASP made r²SCAN+rVV10 single points on the same structures for 1099 steps of smaller fragments without spin. Its barriers differed from our DFT code's by a mean 0.004 eV (0.6% of their mean size), and by at most 0.03."], "outcome": "The top is a saddle that was converged on DFT's forces, with a negative curvature along its mode. DFT relaxations from its two sides gave the structures before and after it. Those could stop at 0.05 eV/Å, so either may be a shelf and no true minimum.", "top_above_the_reactants_eV": {"rev-vdW-DF2": 1.1, "r²SCAN+rVV10": 1.17, "optB88-vdW": 1.14, "RPBE": 1.16, "range": "0.07 eV, 6% of their mean size (0.07 eV without RPBE)"}, "reaction_energy_eV": {"rev-vdW-DF2": 0.11, "r²SCAN+rVV10": 0.03, "optB88-vdW": 0.07, "RPBE": 0.15, "range": "0.12 eV, of values near zero (0.08 eV without RPBE)", "signs": "too near zero to tell"}, "rates": {"about": "By transition-state theory, at kT/h over the highest in free energy of the top and the two sides, with no tunnelling, diffusion or count of equivalent paths. Where two fragments meet, a constant is per site, and is to be multiplied by both coverages. The adsorbate's atoms vibrate harmonically on a rigid slab, with imaginary modes and those under 50 cm⁻¹ raised to that, which understates the entropy of what is loosely bound.", "°C": [200, 300, 400], "forward": {"rev-vdW-DF2_zero_point_change_to_the_top_eV": -0.2, "rev-vdW-DF2_prefactor_over_the_top_at_300_°C_per_s": "8.7e+12", "log10_rate_constant_per_s": {"rev-vdW-DF2": [3.3, 5.0, 6.2], "r²SCAN+rVV10": [2.6, 4.4, 5.8], "optB88-vdW": [2.9, 4.7, 6.0], "RPBE": [2.6, 4.4, 5.8], "range": [0.7, 0.6, 0.4], "range_without_RPBE": [0.7, 0.6, 0.4]}}, "backward": {"rev-vdW-DF2_zero_point_change_to_the_top_eV": -0.06, "rev-vdW-DF2_prefactor_over_the_top_at_300_°C_per_s": "8.6e+12", "log10_rate_constant_per_s": {"rev-vdW-DF2": [3.0, 4.7, 6.0], "r²SCAN+rVV10": [1.5, 3.5, 5.0], "optB88-vdW": [2.2, 4.1, 5.5], "RPBE": [2.7, 4.5, 5.8], "range": [1.5, 1.2, 1.0], "range_without_RPBE": [1.5, 1.2, 1.0]}}}, "in_rev-vdW-DF2": {"apart": {"CH3CH(CH3)NH*": "N to 2 Si", "CH3CH(CH3)N*": "N to 2 Si", "H*": "H to 1 Co and 1 Si"}, "along_the_path": {"before": {"eV_against_the_top_on_the_structures_mesh": -0.91, "parting_N11–H12_Å": 1.04, "bonded": "N to 2 Si"}, "top": {"eV_against_the_top_on_the_structures_mesh": 0.0, "parting_N11–H12_Å": 1.45, "bonded": "N to 2 Si"}, "after": {"eV_against_the_top_on_the_structures_mesh": -0.87, "parting_N11–H12_Å": 2.41, "bonded": "N to 2 Si; H to 1 Co and 1 Si"}}, "at_the_top": {"bonds_to_the_slab_Å": {"N11–Si(s)": [1.83, 1.84]}, "own_bonds_Å": {"C1–C5": 1.52, "C5–C7": 1.53, "C5–N11": 1.49}, "bader_charge_e": -1.16, "bader_charges_e": {"C1": 0.02, "C5": 0.34, "C7": 0.02, "N11": -1.64}, "work_function_eV": {"clean": 5.09, "with_it": 4.57}, "largest_move_of_a_slab_atom_Å": 0.14, "wavenumbers_cm-1": "1406i 49 71 84 178 236 240 265 381 425 474 620 825 899 904 928 960 1070 1109 1135 1157 1300 1319 1349 1367 1423 1427 1439 1445 2885 2927 2931 2995 2998 3011 3019", "structure_Å": "C1 0.00 0.00 3.07; H2 0.89 -0.45 2.60; H3 -0.87 -0.62 2.82; H4 0.14 -0.02 4.16; C5 -0.21 1.44 2.60; H6 0.68 2.03 2.88; C7 -1.45 2.08 3.23; H8 -1.37 2.06 4.32; H9 -2.36 1.53 2.94; H10 -1.56 3.12 2.90; N11 -0.30 1.51 1.12; H12 0.05 2.87 0.78; Si(s) -1.56 0.78 0.00; Si(s) 1.06 1.49 -0.10"}}, "run_times": ["a search for a fragment's poses with the learned potential PET-MAD (102 atoms): 809 s on 16 vCPUs (AMD EPYC).", "a search for a step's saddles with the learned potential PET-MAD (102 atoms): 1,084 s on 16 vCPUs (Intel Xeon).", "rev-vdW-DF2 search for a saddle and its ends in our DFT code, with the learned potential PET-MAD choosing the steps (102 atoms): 839 s on 16 vCPUs (Intel Xeon).", "rev-vdW-DF2 relaxation of a slab in our DFT code (90 atoms): 25 s on 16 vCPUs (AMD EPYC).", "rev-vdW-DF2 single point on a slab in our DFT code, with a search for lower electronic states, 3 runs (90 to 102 atoms): 59 to 470 s each on 16 vCPUs (AMD EPYC, Intel Xeon).", "r²SCAN+rVV10 single point on a slab in our DFT code, with a search for lower electronic states, 2 runs (90 to 102 atoms): 132 to 178 s each on 16 vCPUs (AMD EPYC).", "optB88-vdW single point on a slab in our DFT code, with a search for lower electronic states, 2 runs (90 to 102 atoms): 58 to 154 s each on 16 vCPUs (AMD EPYC, Intel Xeon).", "RPBE single point on a slab in our DFT code, with a search for lower electronic states, 2 runs (90 to 102 atoms): 38 to 42 s each on 16 vCPUs (AMD EPYC).", "searches for saddles and their ends with a learned potential, and not DFT (102 atoms): 25 s on one shared H100.", "rev-vdW-DF2 force constants of an adsorbate by finite differences in our DFT code, 2 runs (102 atoms): 550 to 749 s each on 16 vCPUs (AMD EPYC)."]}